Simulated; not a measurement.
{"formula": "Ba8CoTi3Si8O32", "space_group": "P4", "property": "magnetic ground state among collinear orders", "method": {"name": "r²SCAN+U (U = 2.3 eV on Co and 1.4 eV on Ti)", "program": "dft", "known_error": "On oxides and halides with a U in our tests, it told rightly whether a magnet has a net moment or is an antiferromagnet in 158 of 184, missed measured ordered moments by 0.3 μB on average, and gave an order to 10 of 11 that really have none. Its competing phases and elements may have used any of our builds. Put on one zero, their energies agreed within 0.13 meV per atom in nine of ten, but about one magnetic run in fifty ended in another state."}, "notes": ["The moments are spins alone, and a site's is that within a sphere whose radius is about 0.4 of its atom's shortest bond.", "A label such as O1 counts that element's sites, in the structure's order.", "In our tests on oxides, the gap in r²SCAN with a U missed measured ones by 0.5 eV on average, and was about as often too wide as too narrow."], "caution": "Some of these results are doubtful; see the notes after them.", "values": {"magnetic_order": "ferromagnetic", "kind_of_order_is_decided_in_this_method": false, "net_moment_μB_per_formula_unit": 5.0, "magnetisation_T": 0.076, "site_moments_μB": {"Co": 2.98, "O1": 0.81, "O4": 0.13}, "list_of_orders": [{"order": "spins opposed in none of the Co–Co pairs at 5.23 Å and all at 12.07 Å", "energy_meV_per_magnetic_atom": -0.1}, {"order": "spins opposed in none of the Co–Co pairs at 5.23 Å and half at 12.07 Å", "energy_meV_per_magnetic_atom": 0.0}, {"order": "parallel spins", "energy_meV_per_magnetic_atom": 0}, {"order": "spins opposed in all of the Co–Co pairs at 5.23 Å and all at 12.07 Å", "energy_meV_per_magnetic_atom": 0.5}]}, "structure": {"cell": {"a": 12.072, "c": 5.23}, "sites": [["Ba", "4d", 0.0771, 0.2507, 0], ["Ba", "4d", 0.2496, 0.5774, 0.0014], ["Co", "1a", 0, 0, 0.5539], ["Ti", "1b", 0.5, 0.5, 0.5434], ["Ti", "2c", 0, 0.5, 0.5394], ["Si", "4d", 0.1208, 0.7527, 0.52], ["Si", "4d", 0.2503, 0.378, 0.5189], ["O", "1a", 0, 0, 0.2268], ["O", "1b", 0.5, 0.5, 0.2201], ["O", "2c", 0, 0.5, 0.2157], ["O", "4d", 0.0647, 0.8591, 0.6595], ["O", "4d", 0.0644, 0.6433, 0.6469], ["O", "4d", 0.1223, 0.7542, 0.2156], ["O", "4d", 0.1426, 0.4359, 0.6491], ["O", "4d", 0.2509, 0.3769, 0.2145], ["O", "4d", 0.2497, 0.7508, 0.6336], ["O", "4d", 0.3581, 0.4339, 0.6527]], "relaxed_in": "r²SCAN+U (U = 2.3 eV on Co and 1.4 eV on Ti)", "starting_structure": "a calculated one from the Materials Project"}, "ground_state": {"method": "r²SCAN+U", "program": "dft", "energy_above_hull_meV_per_atom": 20}, "notes_on_the_results": {"notes": ["By their coarse meshes of k-points, the list's energies can be several meV off.", "The lowest orders that were compared lie within 1 meV per magnetic atom of each other, so in this method the crystal would order only below about 10 K, if at all, unless other pairs of spins couple more strongly.", "The magnetic order is undecided, since the lowest states are too close to rank with confidence. One of them has opposed spins and no net moment, and the values are for another.", "This is the lowest state found from seven collinear starts. The list's distances and energies, per Co, are from rougher runs with fewer k-points, on the structure relaxed from parallel spins. With the full k-points, and relaxed only where that promised a gain, the best other state lies within 0.1 meV per Co of it. In the rougher runs, an opposed order at +0.5 meV per Co has a gap in r²SCAN+U that is 0.07 eV wider than parallel spins'. The list leaves out further states, from +0.5 up."]}}